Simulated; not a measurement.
{"formula": "KAlSiO4", "space_group": "P6_3", "property": "Bader charges", "method": {"name": "r²SCAN, with Bader's analysis of the density", "program": "our DFT code", "known_error": "In our tests on over 100 crystals, our DFT code's and VASP's mean charges of an element differed by 0.01 e in the median, and by about 0.3 e at most, in perchlorates, where our DFT code's match a calculation with all the electrons."}, "notes": ["A Bader charge is not an oxidation state: in a salt it's usually smaller, and in an alloy it also counts how the atoms share the space.", "Our own script averages the atoms' charges, and gives any maximum of the density on a bond between two like atoms of a non-metal or metalloid to those atoms.", "The remaining notes are on the crystal's structure and ground state.", "The gap in r²SCAN is typically 20 to 30% too narrow, by our tests."], "values": {"mean_charges_e": {"K": 0.88, "Al": 2.58, "Si": 3.34, "O": -1.7}, "mean_basin_volumes_Å3": {"K": 19.7, "Al": 3.5, "Si": 2.7, "O": 18.2}}, "structure": {"cell": {"a": 5.147, "c": 8.777}, "sites": [["K", "2a", 0, 0, 0], ["Al", "2b", "1/3", "2/3", 0.1929], ["Si", "2b", "1/3", "2/3", 0.8108], ["O", "2b", "1/3", "2/3", 0.9951], ["O", "6c", 0.0149, 0.6239, 0.7527]], "relaxed_in": "r²SCAN", "starting_structure": "a calculated one from the Materials Project"}, "ground_state": {"method": "r²SCAN", "program": "our DFT code", "energy_above_hull_meV_per_atom": 0, "magnetic_order": "none"}, "notes_on_the_results": {"notes": ["The basins leave out 2% of the cell, where the density is under 0.001 electrons per bohr³."]}, "run_times": {"this_property": ["Our DFT code, r²SCAN single point with Bader charges (14 atoms, 245 k-points): 18 s on 4 vCPUs (AMD EPYC)."]}}